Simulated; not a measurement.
{"formula": "La6Ir2Pt", "space_group": "P-31m", "property": "optical response and colour of a metal", "method": {"name": "r²SCAN", "program": "dft", "known_error": "In our tests on 21 metals, its reflectance near 633 nm missed the measured one by 4 percentage points in the median, but by 19 to 28 in copper, TiN and AuAl₂, and in an earlier test by 38 in VN."}, "notes": ["The spectrum is that of independent particles, without local fields or spin–orbit coupling. The free electrons' damping isn't calculated, but taken as 0.1 eV. The transitions between bands are smeared by 0.1 eV, and their lifetimes, which would smooth peaks and dips, are left out.", "A reflectance is a flat surface's at normal incidence, and the colour is that of its mirror reflection in daylight. They and ε are means over polarisations. The film is free-standing and has that mean ε, and the sunlight is AM1.5G. The sphere is far smaller than the wavelength, and a value for a range is a mean over photon energy. The dip is the lowest clear local minimum from 390 to 750 nm, and its place is only rough.", "r²SCAN misplaces the f levels of La, so the transitions from or to them are unreliable.", "The lowest plasmon is taken as the first energy at which ε₁ rises through zero with an ε₂ under 2, or under 5 if that zero is sharp. The strongest peak of energy loss can lie far higher. Over 8 eV ε₁ often grazes zero, so the plasmon can be many eV wide, and another zero could have counted. Its energy hasn't been tested against measurement."], "values": {"unscreened_plasma_energy_of_free_electrons_eV": 2.69, "least_unscreened_plasma_energy_over_polarisations_eV": 2.5, "polarisation_of_plasmon_and_onset": "along c", "lowest_plasmon_eV": 10.44, "interband_onset_eV": null, "reflectance_percent": {"450 nm": 33, "550 nm": 48, "633 nm": 57, "650 nm": 58}, "permittivity_at_633_nm": {"ε1": -5.6, "ε2": 14}, "dip_in_reflectance": {"wavelength_nm": 480, "reflectance_percent": 31}, "interband_ε2": {"0.5 eV": 64, "0.75 eV": 45, "1 eV": 31, "1.25 eV": 24, "1.5 eV": 23, "2 eV": 13, "3 eV": 11, "5 eV": 7.7}, "plasmonic_quality_−ε1/ε2_at_633_nm": 0.4, "colour_CIELAB": {"L*": 75, "a*": 6, "b*": 18, "C*": 19}, "sunlight_absorbed_by_an_opaque_piece_percent": 46, "daylight_through_a_10_nm_film_percent": 42, "width_of_hyperbolic_range_eV": 0.0, "absorption_of_a_small_sphere_in_water_um2_per_um3": {"400 to 700 nm": 21, "700 to 1350 nm": 6.1}, "mean_interband_ε2_from_800_to_2500_nm": 35}, "structure": {"cell": {"a": 7.18, "c": 6.828}, "sites": [["La", "6k", 0.3329, 0, 0.2339], ["Ir", "2c", "1/3", "2/3", 0], ["Pt", "1b", 0, 0, 0.5]], "relaxed_in": "r²SCAN", "starting_structure": "a calculated one from the Alexandria database"}, "ground_state": {"method": "r²SCAN", "program": "dft", "energy_above_hull_meV_per_atom": 34, "magnetic_order": "none"}, "notes_on_the_results": {"notes": ["The free electrons' plasma energy is 2.69 eV (2.5 across c and 3.0 along c). The plasmon is given for light polarised along c, where the crystal conducts best. That polarisation's ε₁ first rises through zero at 1.17 eV, but with an ε₂ of 21 that is too damped to count as a plasmon. The lowest zero that is sharp, or has little loss, is the plasmon at 10.44 eV.", "Up to 8 eV, the mean ε₂ of the transitions between bands has a local peak of 12 at 3.2 eV. For light polarised along c, the ε₂ of the transitions between bands is already over 1 at 0.3 eV, the lowest energy that is looked at, so no onset is given. A clear window, in which it stays under 1 just above the plasmon, is looked for only where the plasmon lies under 5 eV.", "Between 0.5 and 5 eV, a small sphere of it in water absorbs with its most prominent peak at 2.37 eV, where its cross-section for each volume is 31 μm² per μm³ and ε is −0.97 + 7.2i for the polarisation that absorbs most. By 5 eV that cross-section has risen further, to 69. The sphere's plasmon needs ε₁ near −3.5 and a small ε₂.", "From 1.18 eV to 1.41 eV, ε₁ is negative for one polarisation and positive for another, and that is the widest of several such stretches. But to count as hyperbolic it has to be larger in size than ε₂ in both, and no such range is 0.05 eV wide. Within that stretch it comes nearest at 1.28 eV, where ε is −3.7 + 24i across c and 2.9 + 23i along c."]}, "run_times": {"this_property": ["r²SCAN single point with independent-particle optics (9 atoms, 252 k-points, 229 bands, k·p interpolation between the k-points): 1.9 min on 4 vCPUs (AMD EPYC)."]}}